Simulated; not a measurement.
{"formula": "MgPd6Te", "space_group": "P4/mmm", "property": "relaxed structure and formation energy", "method": {"name": "r²SCAN", "program": "dft", "known_error": "On alloys and other crystals with few anions or none in our tests, it missed measured formation enthalpies by 0.05 eV per atom and volumes by 1.5% on average. Its competing phases and elements may have used any of our builds. Put on one zero, their energies agreed within 0.13 meV per atom in nine of ten, but about one magnetic run in fifty ended in another state."}, "notes": ["A learned potential took the relaxation's first steps, and DFT finished it. No distortion of lower symmetry was looked for, except any that an order of spins or orbitals brings, so the crystal may be unstable against one.", "The values with spin–orbit coupling rest on a further run, with no atom moved. All the others leave it out.", "The hull is built from a list of measured and predicted phases of these elements, in the same method. Most of those were relaxed by a learned potential and then loosely by DFT, which in a few left the potential's cell as it was.", "In our tests the cohesive energies of 22 transition metals missed by 0.4 eV per atom on average, and a compound carries its elements' errors in proportion.", "The states at the Fermi level are averaged over about 0.1 eV.", "A label such as Pd1 counts that element's sites, in the structure's order.", "The formation energy is relative to hcp Mg, fcc Pd (ferromagnetic in r²SCAN, unlike the real metal; the moments lower that metal by about 10 meV per Pd atom) and trigonal Te.", "Our list of phases has no other structure of this formula, so none was compared."], "values": {"formation_energy_eV_per_atom": -0.347, "energy_above_hull_meV_per_atom": 61, "cohesive_energy_eV_per_atom": 3.92, "band_gap_eV": 0.0, "states_at_fermi_level_per_eV_per_atom": 0.54, "unenhanced_sommerfeld_coefficient_mJ_per_K2_per_mol_of_atoms": 1.28, "density_g_per_cm3": 10.36, "volume_Å3_per_atom": 15.83, "magnetic_order": "none", "formation_energy_with_spin_orbit_eV_per_atom": -0.341, "band_gap_with_spin_orbit_eV": 0.0, "states_at_fermi_level_with_spin_orbit_per_eV_per_atom": 0.5, "dimensions_of_bonding": 3, "is_polar": false, "nearest_neighbours_Å": {"Pd–Pd": 2.76, "Mg–Pd": 2.8, "Pd–Te": 2.81}, "neighbours": {"Mg": "12 Pd (8 at 2.80 and 4 at 2.81 Å) [cuboctahedron]", "Pd1": "2 Mg at 2.81 Å, 2 Te at 2.81 Å and 8 Pd at 2.82 Å", "Pd2": "8 Pd (2 at 2.76, 4 at 2.82 and 2 at 2.86 Å), 2 Mg at 2.80 Å and 2 Te at 2.85 Å", "Te": "12 Pd (4 at 2.81 and 8 at 2.85 Å) [TePd₁₂ cuboctahedron]"}, "lowest_mixture_of_other_formulas": [{"formula": "MgPd5Te", "space_group": "P4/mmm", "share_of_atoms": 0.75, "formation_energy_eV_per_atom": -0.465, "structure_is_from": "OQMD"}, {"formula": "MgPd7", "space_group": "Fm-3m", "share_of_atoms": 0.143, "formation_energy_eV_per_atom": -0.263, "structure_is_by_analogy": true}, {"formula": "Pd5Te", "space_group": "C2/m", "share_of_atoms": 0.107, "formation_energy_eV_per_atom": -0.208, "structure_is_by_analogy": true}], "energy_above_that_mixture_meV_per_atom": 61}, "structure": {"cell": {"a": 5.62, "c": 4.01}, "sites": [["Mg", "1a", 0, 0, 0], ["Pd", "2f", 0, 0.5, 0], ["Pd", "4k", 0.2457, 0.2457, 0.5], ["Te", "1c", 0.5, 0.5, 0]], "relaxed_in": "r²SCAN", "before_relaxation": {"source": "a calculated one from the Alexandria database", "space_group": "P4/mmm", "cell": {"a": 5.675, "c": 4.033}, "sites": [["Mg", "1a", 0, 0, 0], ["Pd", "2f", 0, 0.5, 0], ["Pd", "4k", 0.2456, 0.2456, 0.5], ["Te", "1c", 0.5, 0.5, 0]]}}, "notes_on_the_results": {"notes": ["No lower state came from starting with parallel spins."]}, "run_times": {"relaxation_and_ground_state": ["The learned potential PET-MAD, first guess at the structure, which DFT may not use (8 atoms): 13 s on 4 vCPUs (AMD EPYC).", "r²SCAN single point, 5 runs (8 atoms): from 8 s (250 k-points, light settings) to 15 s (250 k-points, spin-polarised, light settings) on 4 vCPUs (AMD EPYC), summing to 63 s.", "r²SCAN relaxation (8 atoms, 300 k-points, 4 steps): 18 s on 4 vCPUs (AMD EPYC).", "r²SCAN single point with band energies (8 atoms, 350 k-points, bands at 176 k-points): 18 s on 4 vCPUs (AMD EPYC).", "r²SCAN single point with density of states (8 atoms, 175 k-points, 1,400-point k-mesh for the density of states): 13 s on 4 vCPUs (AMD EPYC).", "r²SCAN+SOC single point with density of states (8 atoms, 175 k-points, 1,400-point k-mesh for the density of states): 21 s on 16 vCPUs (AMD EPYC).", "Together these used 14 vCPU-minutes."]}}